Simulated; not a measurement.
{"formula": "TaNbFe2", "space_group": "P4/mmm", "property": "Bader charges", "method": {"name": "r²SCAN, with Bader's analysis of the density", "program": "our DFT code", "known_error": "In our tests on over 100 crystals, our DFT code's and VASP's mean charges of an element differed by 0.01 e in the median, and by about 0.3 e at most, in perchlorates, where our DFT code's match a calculation with all the electrons."}, "notes": ["A Bader charge is not an oxidation state: in a salt it's usually smaller, and in an alloy it also counts how the atoms share the space.", "Our own script averages the atoms' charges, and gives any maximum of the density on a bond between two like atoms of a non-metal or metalloid to those atoms.", "Electrons between the atoms, as in an electride, count as an atom's unless the density has a maximum there.", "The values leave out spin–orbit coupling.", "The remaining notes are on the crystal's structure and ground state.", "r²SCAN puts the magnetic metals Cr, Fe and Co too low in energy beside many of their compounds, so one that has been made can seem unstable, most of all where that element is among its competing phases.", "r²SCAN can give a metal moments that are too large, or that the real one lacks, and can choose the wrong order."], "values": {"mean_charges_e": {"Ta": 0.81, "Nb": 0.81, "Fe": -0.81}, "mean_basin_volumes_Å3": {"Ta": 14.8, "Nb": 14.5, "Fe": 14.3}}, "structure": {"cell": {"a": 3.068, "c": 6.147}, "sites": [["Ta", "1a", 0, 0, 0], ["Nb", "1b", 0, 0, 0.5], ["Fe", "2h", 0.5, 0.5, 0.2473]], "relaxed_in": "r²SCAN", "starting_structure": "a calculated one from the Alexandria database"}, "ground_state": {"method": "r²SCAN", "program": "our DFT code", "energy_above_hull_meV_per_atom": 71, "magnetic_order": "ferromagnetic"}, "run_times": {"this_property": ["Our DFT code, r²SCAN single point with Bader charges (4 atoms, 3,888 k-points, spin-polarised): 2.6 min on 4 vCPUs (Intel Xeon)."]}}